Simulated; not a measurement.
{"formula": "KRu4O8", "space_group": "I4/m", "property": "a calculation that gave no result", "of": {"calculation": "magnetocrystalline anisotropy", "settings": {"functional": "r2SCAN", "self-consistent": false}}, "method": {"name": "magnetocrystalline anisotropy, for the crystal as relaxed in r²SCAN", "program": "dft"}, "notes": ["The remaining notes are on the crystal's structure and ground state.", "Without a U, r²SCAN can turn an insulating oxide or halide with moments into a metal.", "r²SCAN can give a metal moments that are too large, or that the real one lacks, and can choose the wrong order."], "caution": "The crystal's structure or ground state is in some doubt; see the notes after the results.", "structure": {"cell": {"a": 9.868, "c": 3.157}, "sites": [["K", "2a", 0, 0, 0], ["Ru", "8h", 0.1479, 0.331, 0], ["O", "8h", 0.0457, 0.6593, 0], ["O", "8h", 0.3017, 0.6497, 0]], "relaxed_in": "r²SCAN", "starting_structure": "a measured one from the Crystallography Open Database"}, "ground_state": {"method": "r²SCAN", "program": "dft", "energy_above_hull_meV_per_atom": 0, "magnetic_order": "antiferromagnetic"}, "notes_on_the_results": {"notes": ["The anisotropy is not settled, since the spins' response to spin–orbit coupling could not be solved.", "The remaining notes are on the crystal's structure and ground state.", "A non-collinear magnetic order, of which none was calculated, is likely to be lower.", "The ground state leaves out spin–orbit coupling, which is strong on Ru, and can change or remove the moments, and with them the order and any gap."]}, "run_times": {"this_calculation": ["r²SCAN single point with force-theorem magnetic anisotropy, stopped by an error (13 atoms, 320 k-points, spin-polarised): 3.2 min on 16 vCPUs (Intel Xeon)."]}}